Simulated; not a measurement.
{"material": "amorphous H₅₀Si₃₀N₂₀ at 1.970 g/cm³", "nominal_atomic_percent": {"H": 50.0, "N": 20.0, "Si": 30.0}, "how_its_cells_were_made": "Learned potentials (NEPs) cooled 6 melts of about 153 atoms (starting temperature 3000 to 3300 K) at 6.6 to 29 K/ps, at the stated density. Of several coolings of each, the amorphous one of lowest energy was annealed by the learned potential PET-MAD. The amorphous ones were 6 from the NEP fitted to PBEsol. VASP, in r²SCAN+rVV10 without spin, then relaxed each glass's atoms at 0 K. Springs hindered gas molecules from forming while it was hot. The density is an input. So fast a quench leaves far more dangling bonds than a real film has, and the composition may really crystallise or unmix.", "remarks": ["Some of these results are doubtful; see the notes after them."], "cells": 4, "density": {"method": "It's an input.", "g_per_cm3": 1.97}, "pressure": {"method": "The static pressure at that density, in r²SCAN+rVV10 by our DFT code.", "known_error": "It was within 1.5 GPa of VASP's in 19 films. It depends on the quench, and isn't a prediction of a deposited film's stress.", "gpa": 4.0}, "thermal_conductivity": {"method": "Calculated by the harmonic theory of Allen and Feldman, in r²SCAN+rVV10 without spin, by our plane-wave PAW DFT code. That relaxed each cell's atoms again at its volume, to 0.003 eV/Å, and found its force constants by perturbation theory, at 500 eV and the k-point (¼, ¼, ¼). They were interpolated to 4×4×4 wavevectors, with the long-ranged forces of the Born charges. A mode's diffusivity sums its couplings to the others by the heat flux, and we gave that sum's delta function a Gaussian's standard deviation of 1.6 to 1.7 meV, which is four spacings of the lower half of the modes. The modes have Bose–Einstein statistics, and the structure is frozen at every temperature. Anharmonicity, the long free paths of sound waves, any electrons' heat and a film's interfaces are left out.", "known_error": "It failed its check, and can read far too low. For 17 films of silicon nitride, silicon and carbon at room temperature, it gave a median 0.7 of the measured value, and 0.4 to 1.0 for eight in ten. It told them apart no better than one constant does. Hydrogenated silicon came out at a third of the measured value, and a bulk diamond-like carbon at under a tenth. Three carbon films read 0.8 to 1.5 at room temperature, and 0.4 to 0.9 at 100 K.", "numerical_tests": "In tests on ten networks' cells, more k-points moved the value at 300 K by 1% or less, and the Born charges' forces by up to 3%. Twice the atoms raised silicon's by 11%. VASP's force constants, with our own sum, agreed within about 1% in one cell.", "at_300_k_w_per_m_k": 0.593, "its_standard_error_over_the_cells": 0.02, "by_cell_at_300_k_w_per_m_k": {"1": 0.578, "2": 0.661, "3": 0.557, "4": 0.576}, "thermal_diffusivity_at_300_k_mm2_per_s": 0.316, "by_temperature_w_per_m_k": {"100 K": 0.296, "150 K": 0.401, "200 K": 0.478, "250 K": 0.541, "300 K": 0.593, "400 K": 0.671, "500 K": 0.723, "600 K": 0.757}}, "minimum_thermal_conductivity": {"method": "Cahill and Pohl's formula, for comparison, with the speeds of sound from Voigt's averages of VASP's r²SCAN+rVV10 elastic constants. For those a learned potential proposed how the ions follow a strain.", "known_error": "For 17 films, the value at 300 K was a median 0.75 of the measured one, and 0.55 to 1.5 for eight in ten. It told them apart no better than one constant does.", "longitudinal_and_transverse_speeds_km_per_s": [6.28, 3.38], "at_300_k_w_per_m_k": 1.3, "at_high_temperature_w_per_m_k": 1.6}, "thermodynamics": {"method": "Our harmonic sums over the same r²SCAN+rVV10 modes of our DFT code, at constant volume.", "known_error": "They weren't checked against measurements. They leave out anharmonicity, expansion, the glass transition and the configurational entropy.", "heat_capacity_j_per_g_k": {"100 K": 0.295, "150 K": 0.472, "200 K": 0.642, "250 K": 0.805, "300 K": 0.953, "400 K": 1.19, "500 K": 1.36, "600 K": 1.49}, "vibrational_entropy_at_300_k_j_per_k_and_mole_of_atoms": 9.61, "zero_point_energy_mev_per_atom": 164.0}, "vibrations": {"method": "Our sums over the same harmonic r²SCAN+rVV10 modes and Allen–Feldman diffusivities of our DFT code, with the cells pooled. A participation ratio is 1 where all atoms share a mode's energy equally.", "known_error": "They weren't checked against measurements. In four cells of various glasses, VASP's wavenumbers agreed within about 5 cm⁻¹ (root mean square). So small a cell describes the lowest band poorly, and overstates a localised mode's participation ratio.", "columns": ["per cent of the modes", "their mean diffusivity in mm²/s", "per cent of the conductivity at 300 K", "their mean participation ratio at Γ", "per cent of the infrared intensity at Γ, by the Born charges of every cell"], "by_wavenumber_per_cm": {"0 to 200": [11.9, 0.584, 47.4, 0.21, 0.3], "200 to 400": [15.5, 0.332, 30.9, 0.29, 1.4], "400 to 600": [11.5, 0.167, 8.8, 0.21, 4.0], "600 to 800": [14.3, 0.111, 4.7, 0.17, 18.4], "800 to 1000": [22.5, 0.174, 6.9, 0.25, 53.1], "1000 to 1200": [7.6, 0.134, 1.3, 0.15, 6.6], "1200 to 1400": [0.1, 0.0, 0.0, 0.01, 0.0], "1600 to 1800": [0.1, 0.016, 0.0, 0.01, 0.9], "1800 to 2000": [0.1, 0.005, 0.0, 0.01, 0.4], "2000 to 2200": [2.0, 0.005, 0.0, 0.01, 3.2], "2200 to 2400": [14.2, 0.012, 0.0, 0.02, 11.6], "2400 to 2600": [0.2, 0.0, 0.0, 0.01, 0.2], "3400 to 3600": [0.1, 0.0, 0.0, 0.01, 0.0]}}, "dielectric_response": {"method": "Perturbation theory in r²SCAN+rVV10 by our DFT code, on a shifted 2×2×2 mesh, with the ions' part from the harmonic modes at Γ. One soft mode can dominate that part in a cell, so these are medians over every cell.", "known_error": "These weren't checked against measurements, and defect levels in a quenched cell's gap can inflate them. In 16 cells the electronic constant was a median 7% above that of a method in VASP, and the static one 11%.", "electronic_dielectric_constant": 3.84, "static_dielectric_constant": 5.9, "mean_born_charges_e": {"H": -0.44, "N": -2.41, "Si": 2.33}}, "notes_on_the_results": {"remarks": ["At this density 2 of the 6 melts ended with a large hole, or with no network that runs through the cell in all three directions, and are left out.", "The cells together hold free molecules, which a real film might lose: 4 H6Si2."]}, "run_times": ["r²SCAN+rVV10 relaxation, perturbation theory with a field and Allen–Feldman sums in our DFT code, 4 runs (152 to 154 atoms): 1,346 to 2,112 s each on 16 vCPUs (AMD EPYC)."]}